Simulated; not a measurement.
{"formula": "TlCu3S2", "space_group": "C2/m", "property": "orbital make-up of the electronic states", "method": {"name": "r²SCAN, with Löwdin's projections of the states", "program": "our DFT code", "known_error": "In our tests on 61 crystals, our DFT code and VASP agreed within 0.05 eV on a centre and 1 point on a share nine times in ten, but another choice of orbitals often changes a share by 10 to 60% of itself, and typically moves a centre by 0.1 eV, or by 0.3 for an early metal's d and 0.7 for a metal's p."}, "notes": ["Our DFT code projects the states on free atoms' orbitals, made orthogonal by Löwdin's method, and our own script averages over energy, so counts and shares are approximate.", "A shell's centre is the mean energy of the middle 80% of its filled states, over all its element's atoms, and its marks are the means around their 10% and 90% points. Its count includes its share of the bonds, so a formally empty shell has one too.", "Energies are from the valence-band top, and states are counted down to −12 eV, or −17 for Tl 6s, Tl 6p and S 3p. A shell may have gaps between its marks, so its centre is a mean and needn't be a level. Weight in a distant band can pull a mark far out, and the centre too.", "The shares of the highest filled and the lowest empty state are means over any states that are degenerate with them. Those within 0.3 eV can differ, since a flatter band nearby can outweigh that state.", "The rest of the states lies in shells that aren't named, such as most elements' outer s, or in no orbital, as between the atoms. Most metals' empty p shells aren't projected on, so their neighbours' counts and shares take in part of that weight.", "These states are calculated without spin–orbit coupling, which would split Tl 6p.", "The remaining notes are on the crystal's structure and ground state.", "r²SCAN puts Cu's and Ag's filled d levels too high, so such a compound's gap is typically 0.6 to 1.1 eV too narrow, and can close.", "With spin–orbit coupling a gap in r²SCAN is usually too narrow, so it needn't be nearer the real one than the gap without."], "caution": "The crystal's structure or ground state is in some doubt; see the notes after the results.", "structure": {"cell": {"a": 14.425, "b": 3.808, "c": 8.417, "beta": 110.99}, "sites": [["Tl", "4i", 0.1393, 0, 0.0504], ["Cu", "4i", 0.0584, 0, 0.4046], ["Cu", "4i", 0.3131, 0, 0.5769], ["Cu", "4i", 0.4115, 0, 0.3625], ["S", "4i", 0.1865, 0, 0.6678], ["S", "4i", 0.4757, 0, 0.7681]], "relaxed_in": "r²SCAN", "starting_structure": "a calculated one from the Materials Project"}, "values": {"filled_shells": {"Tl 6s": {"electrons_per_atom": 1.9, "centre_eV": -5.57, "lower_mark_eV": -7.5, "upper_mark_eV": -3.1}, "Tl 6p": {"electrons_per_atom": 1.0, "centre_eV": null, "lower_mark_eV": null, "upper_mark_eV": -1.3}, "Cu 3d": {"electrons_per_atom": 9.7, "centre_eV": -2.69, "lower_mark_eV": -4.4, "upper_mark_eV": -1.4}, "S 3p": {"electrons_per_atom": 4.9, "centre_eV": -4.25, "lower_mark_eV": -6.7, "upper_mark_eV": -0.9}}, "shares_within_0.3_eV_of_the_valence_band_top_percent": {"S 3p": 49, "Cu 3d": 47, "Tl 6p": 2, "Tl 6s": 1, "the rest": 3}, "shares_within_0.3_eV_of_the_conduction_band_bottom_percent": {"Tl 6p": 48, "S 3p": 10, "Cu 3d": 9, "Tl 6s": 1, "the rest": 32}, "shares_of_the_highest_filled_state_percent": {"S 3p": 56, "Cu 3d": 43, "the rest": 1}, "shares_of_the_lowest_empty_state_percent": {"Tl 6p": 55, "Cu 3d": 10, "S 3p": 4, "Tl 6s": 2, "the rest": 29}}, "ground_state": {"method": "r²SCAN", "program": "our DFT code", "energy_above_hull_meV_per_atom": 9, "magnetic_order": "none"}, "notes_on_the_results": {"notes": ["Part of Tl 6p lies far down, among the s bands, which pull its lower mark down to −14.1 eV, and can pull its centre too, which comes out at −5.48 eV, so neither is given as a value.", "The remaining notes are on the crystal's structure and ground state.", "Learned potentials relaxed some other structures of this formula and put them higher, and DFT didn't calculate them, so one may still be lower."]}, "run_times": {"this_property": ["Our DFT code, r²SCAN single point with density of states (12 atoms, 256 k-points, 1,575-point k-mesh for the density of states): 37 s on 16 vCPUs (AMD EPYC)."]}}